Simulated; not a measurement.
{"formula": "K3PuNb2O9", "space_group": "P-3m1", "property": "relaxed structure and formation energy", "method": {"name": "r²SCAN", "program": "dft", "known_error": "On compounds of Pa to Cm in our tests, with or without rVV10, it missed over 50 measured formation enthalpies by 0.07 to 0.08 eV per atom and 147 volumes by 2.2% on average."}, "notes": ["A learned potential took the relaxation's first steps, and DFT finished it. No distortion of lower symmetry was looked for, except any that an order of spins or orbitals brings, so the crystal may be unstable against one.", "The values with spin–orbit coupling rest on a further run, with no atom moved and the spins started along c. All the others leave it out. With Pa to Cm we haven't tested the coupling's effect on the formation energy against measurement, and it can differ much between functionals and between programs.", "The hull is built from a list of measured and predicted phases of these elements, in the same method. Most of those were relaxed by a learned potential and then loosely by DFT, which in a few left the potential's cell as it was.", "In our tests the cohesive energies of 22 transition metals missed by 0.4 eV per atom on average, and a compound carries its elements' errors in proportion.", "In our tests the cohesive energies of Th to Cm missed by up to 1 eV per atom.", "The density takes Pu's mass number as 244.", "A label such as K1 counts that element's sites, in the structure's order.", "The formation energy is relative to bcc K, distorted δ-Pu (not its usual form, antiferromagnetic in r²SCAN, unlike the real metal), bcc Nb and O₂ molecules.", "Our list of phases has no other structure of this formula, so none was compared.", "A partly filled 5f shell has several states in r²SCAN, and a calculation can end in one that is up to 0.1 eV per atom above the lowest, with another gap and another ranking of the magnetic orders.", "The moments on plutonium are the spins alone, without the orbital moment, which opposes the spin and is usually as large or larger. The real moments on plutonium, and their order, may be quite different, or they may vanish.", "Plutonium has no stable isotope, so this crystal is radioactive.", "Its gap is called direct or indirect in the zone of the magnetic cell, which is twice as large as the crystal's primitive cell and folds its bands. r²SCAN puts the filled 5f levels of plutonium too high and the empty ones too low, so the real gap may be much wider than r²SCAN's, as it was by 1.5 to 2 eV in our tests of three dioxides.", "r²SCAN can choose the wrong magnetic order, or give one to a crystal that really has none."], "caution": "Some of these results are doubtful; see the notes after them.", "structure": {"cell": {"a": 5.769, "c": 7.087}, "sites": [["K", "1a", 0, 0, 0], ["K", "2d", "1/3", "2/3", 0.3313], ["Pu", "1b", 0, 0, 0.5], ["Nb", "2d", "1/3", "2/3", 0.8412], ["O", "3e", 0.5, 0, 0], ["O", "6i", 0.1726, 0.8274, 0.6764]], "relaxed_in": "r²SCAN", "before_relaxation": {"source": "a calculated one from the Alexandria database", "space_group": "P-3m1", "cell": {"a": 5.839, "c": 7.17}, "sites": [["K", "1a", 0, 0, 0], ["K", "2d", "1/3", "2/3", 0.3316], ["Pu", "1b", 0, 0, 0.5], ["Nb", "2d", "1/3", "2/3", 0.8404], ["O", "3e", 0.5, 0, 0], ["O", "6i", 0.1715, 0.8285, 0.6744]]}}, "values": {"formation_energy_eV_per_atom": -2.758, "energy_above_hull_meV_per_atom": 29, "cohesive_energy_eV_per_atom": 5.71, "band_gap_eV": 1.2, "gap_is_direct": true, "least_direct_gap_eV": 1.2, "density_g_per_cm3": 5.62, "volume_Å3_per_atom": 13.62, "magnetic_order": "antiferromagnetic", "kind_of_order_is_decided_in_this_method": true, "net_moment_μB_per_formula_unit": 0.0, "formation_energy_with_spin_orbit_eV_per_atom": -2.784, "band_gap_with_spin_orbit_eV": 1.23, "dimensions_of_bonding": 3, "is_polar": false, "nearest_neighbours_Å": {"Nb–O": 1.99, "Pu–O": 2.13, "K–O": 2.87}, "neighbours": {"K1": "12 O (6 at 2.87 and 6 at 2.88 Å) [KO₁₂ cuboctahedron]", "K2": "12 O (3 at 2.88, 6 at 2.89 and 3 at 2.93 Å) [KO₁₂ cuboctahedron]", "Pu": "6 O at 2.13 Å [PuO₆ octahedron]", "Nb": "6 O (3 at 1.99 and 3 at 2.01 Å) [NbO₆ octahedron]", "O1": "2 Nb at 2.01 Å (180° apart) and 4 K at 2.88 Å", "O2": "1 Nb at 1.99 Å, 1 Pu at 2.13 Å and 4 K (1 at 2.87, 2 at 2.89 and 1 at 2.93 Å)"}, "shortest_distances_of_other_pairs_Å": {"K–Nb": 3.47, "K–Pu": 3.54}, "lowest_mixture_of_other_formulas": [{"formula": "KNbO3", "space_group": "R3m", "share_of_atoms": 0.667, "formation_energy_eV_per_atom": -2.777, "structure_is_from": "the Materials Project"}, {"formula": "K2PuO4", "space_group": "I4/mmm", "share_of_atoms": 0.233, "formation_energy_eV_per_atom": -2.475, "structure_is_from": "the Materials Project"}, {"formula": "PuO2", "space_group": "Fm-3m", "share_of_atoms": 0.1, "formation_energy_eV_per_atom": -3.581, "structure_is_from": "the Materials Project"}], "energy_above_that_mixture_meV_per_atom": 29}, "notes_on_the_results": {"notes": ["Through its 6 O, Pu shares corners with 6 Nb. Through its 6 O, Nb shares corners with 3 Pu and 3 Nb (Nb–O–Nb 180°). That count leaves out K.", "A distortion to a lower symmetry shifts atoms by up to 0.01 Å, which is averaged out in the structure that is given."]}, "run_times": {"relaxation_and_ground_state": ["The learned potential PET-OMat, first guess at the structure, which DFT may not use (15 atoms): 9 s on 4 vCPUs (AMD EPYC).", "r²SCAN single point, 16 runs (15 atoms): from 7 s (100 k-points, light settings) to 3.2 min (72 k-points, spin-polarised, light settings) on 4 vCPUs (Intel Xeon), summing to 15 min.", "r²SCAN single point, 35 runs (spin-polarised): from 15 s (30 atoms, 30 k-points, light settings) to 29 min (30 atoms, 96 k-points) on 16 vCPUs, summing to 91 min.", "r²SCAN relaxation, 6 runs (spin-polarised): from 93 s (15 atoms, 243 k-points, 6 steps) to 14 min (30 atoms, 24 k-points, 7 steps) on 16 vCPUs, summing to 34 min.", "r²SCAN single point with band energies, 3 runs (30 atoms, spin-polarised): from 3.4 min (18 k-points, bands at 13 k-points) to 34 min (96 k-points, bands at 107 k-points) on 16 vCPUs, summing to 66 min.", "r²SCAN+SOC single point with band energies (30 atoms, 18 k-points, bands at 13 k-points): 18 min on 16 vCPUs (Intel Xeon).", "Together these used 57 vCPU-hours."]}}